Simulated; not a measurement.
{"formula": "Mg2Ge", "space_group": "Fm-3m", "property": "the electronic and static permittivities, Born charges and optical vibrations at Γ", "method": {"name": "the dielectric response, starting from the crystal as relaxed in HSE06+D3", "program": "our DFT code", "run_in": "HSE06+D3", "as_run": ["Our DFT code calculated the response to a field and the vibrations at Γ by perturbation theory in HSE06+D3, for the relaxed crystal."], "by_quantity": ["birefringence: HSE06+D3, of the electrons alone, at long wavelengths; in size", "refractive index: HSE06+D3, of the electrons alone, at long wavelengths"], "in_general": "Perturbation theory gives the electronic permittivity and, except in most magnets, the Born charges. Where it can't take the ground state's functional, another stands in. Harmonic vibrations give the ions' part. Against measurements, r²SCAN's electronic permittivity was typically 5% off (HSE06's 2%), at worst 31% high or 66% low, and the top frequency 3%. Across 120 crystals, r²SCAN's static permittivity was typically 4% off below 20, and 21% above. Our DFT code gives the electrons' response and force constants. A repeat uses VASP. Our own scripts take slopes where runs give only forces or Berry phases, impose symmetry and sum rules, find the modes, and apply Gonze and Lee's formulas."}, "notes": ["Our DFT code calculated the response to a field and the vibrations at Γ by perturbation theory in HSE06+D3, for the relaxed crystal."], "values": {"electronic_permittivity": 12.76, "static_permittivity": 18.6, "refractive_index": 3.572, "birefringence": 0, "lowest_optical_vibration_at_Γ_in_cm⁻¹": 239, "highest_vibration_at_Γ_without_the_longitudinal_shift_in_cm⁻¹": 277, "highest_vibration_at_Γ_with_the_longitudinal_shift_in_cm⁻¹": 289}, "structure": {"cell": {"a": 6.267}, "sites": [["Mg", "8c", 0.25, 0.25, 0.25], ["Ge", "4a", 0, 0, 0]], "relaxed_in": "HSE06+D3", "starting_structure": "a measured one from the Crystallography Open Database"}, "notes_on_the_results": {"notes": ["Electronic permittivity ε∞, with the ions held: 12.76. Well below the gap and above the vibrations, the mean gives a refractive index of 3.572.", "Born charges in e, as means over directions: Mg +1.75, Ge −3.49.", "Static permittivity, with the ions free and the cell held: 18.6. The ions' part comes from the vibration at 239 cm⁻¹, whose kinetic energy is 60% Mg and 40% Ge.", "Optical vibrations at Γ, without the longitudinal shift, in cm⁻¹: 239* (×3), 277 (×3). Those marked * are infrared-active. The lowest one's kinetic energy is 60% Mg and 40% Ge, and the highest one's 100% Mg. With the field that a long polar wave brings, the highest frequency in any direction is 289 cm⁻¹, and that vibration's kinetic energy is 60% Mg and 40% Ge."]}, "run_times": {"this_calculation": ["Our DFT code, HSE06+D3 DFPT Γ-point phonons with their ground state (3 atoms, 6×6×6 k-mesh): 39 s on 16 vCPUs (Intel Xeon).", "Our DFT code, HSE06 single point (3 atoms, 4×4×4 k-mesh): 3 s on 16 vCPUs (Intel Xeon).", "Our DFT code, HSE06 DFPT permittivity and Born charges with their ground state (3 atoms, 4×4×4 k-mesh, 8×8×8 k-mesh for the field's response in a reduced basis, 3×3×3 k-mesh for the exact exchange in that response): 2.1 min on 16 vCPUs (Intel Xeon).", "Together these used 45 vCPU-minutes."]}}